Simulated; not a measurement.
{"formula": "TlTaS3", "space_group": "Pnma", "property": "relaxed structure and ground state", "method": {"name": "RPBE", "program": "dft", "in_general": "The crystal is relaxed with density functional theory in a plane-wave PAW code, using RPBE, a GGA functional, with spin. DFT starts from a learned potential's guess (PET-MAD or PET-OMat) where that lies near the starting structure, and from the starting structure too where the guess goes far. A few collinear magnetic orders are tried wherever a moment survives, and the relaxation keeps the starting symmetry unless such an order lowers it. All this is at 0 K, for perfectly ordered crystals, without zero-point energy, spin–orbit coupling, a Hubbard U or long-range dispersion forces.", "caveats": ["Spin–orbit coupling, which is left out, may narrow or close this gap. In our tests on 202 insulators with thallium, pooled over methods from PBE and r²SCAN to hybrids and G₀W₀, it took 0.15 eV off the gap in the median, and up to 1.0."]}, "values": {"volume_Å3_per_atom": 30.82, "density_g_per_cm3": 5.19, "formation_energy_eV_per_atom": -0.776, "band_gap_eV": 0.88, "least_direct_gap_eV": 1.1, "magnetic_order": "none"}, "structure": {"cell": {"a": 10.798, "b": 3.564, "c": 16.019}, "sites": [["Tl", "4c", -0.1058, 0.25, 0.2056], ["Ta", "4c", 0.3773, 0.25, 0.9193], ["S", "4c", 0.3354, 0.25, 0.7802], ["S", "4c", 0.2637, 0.25, 0.4672], ["S", "4c", 0.4585, 0.25, 0.0849]], "relaxed_in": "RPBE", "starting_structure": "a measured one from the Crystallography Open Database", "before_relaxation": {"space_group": "Pnma", "cell": {"a": 9.228, "b": 3.503, "c": 14.209}, "sites": [["Tl", "4c", 0.0272, 0.25, 0.1708], ["Ta", "4c", 0.3393, 0.25, 0.9306], ["S", "4c", 0.2454, 0.25, 0.7854], ["S", "4c", 0.3105, 0.25, 0.5015], ["S", "4c", 0.4758, 0.25, 0.1]]}}, "measured": ["The calculation began from the structure of COD 1535386 (Teske et al., Zeitschrift für anorganische und allgemeine Chemie 628, 1511, 2002)."], "notes_on_the_results": {"notes": ["Relaxed TlTaS₃: space group Pnma, 20 atoms in the primitive cell, 30.82 Å³ per atom, 5.19 g/cm³", "Neighbours: Tl has 6 S at 3.06 to 3.62 Å and 2 Tl at 3.56 Å. Ta has 6 S at 2.27 to 2.79 Å [TaS₆ octahedron, uneven bonds, angles 79 to 100°]. S1 has 1 Ta at 2.27 Å and 4 Tl (2 at 3.06 and 2 at 3.62 Å). S2 has 2 Ta at 2.47 Å (93° apart) and 1 Tl at 3.11 Å. S3 has 3 Ta (2 at 2.51 and 1 at 2.79 Å) and 1 Tl at 3.43 Å. The shortest Ta–Ta distance is 3.56 Å and Tl–Ta 3.97 Å.", "DFT ends in this structure from a learned potential's guess, which lay near the starting structure.", "Formation energy: −0.776 eV per atom, from hcp Tl (space group P6_3/mmc), bcc Ta (space group Im-3m) and orthorhombic S₈ (space group Fddd).", "Magnetism: no moments survive from a start with parallel spins.", "Band gap (RPBE): 0.88 eV, indirect, from a point near k = (0, 0.14, 0) to the zone-boundary point k = (0.5, 0, 0). The least direct gap is 1.10 eV, at a point near k = (0, 0, 0.33). Spin–orbit coupling, which is left out, may narrow or close this gap. In our tests on 202 insulators with thallium, pooled over methods from PBE and r²SCAN to hybrids and G₀W₀, it took 0.15 eV off the gap in the median, and up to 1.0. Here k is in the reciprocal axes of the conventional cell."]}, "run_times": {"this_calculation": ["RPBE single point, 2 runs (20 atoms): 15 s (20 k-points, spin-polarised) and 17 s (80 k-points) on 4 vCPUs (AMD EPYC).", "RPBE relaxation, 3 runs (20 atoms): from 9 s (32 k-points, 5 steps) to 3.0 min (42 k-points, 25 steps) on 16 vCPUs, summing to 3.4 min.", "RPBE single point with band energies, 2 runs (20 atoms, 40 k-points): 10 s (bands at 76 k-points) and 13 s (bands at 23 k-points) on 16 vCPUs.", "Together these used 63 vCPU-minutes."]}}